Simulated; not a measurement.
{"property": "migration barrier of a dopant or an impurity", "host": "GeO2", "host_structure": "rutile", "guest": "N", "defect": "interstitial N", "charge": 1, "unpaired_electrons": 0, "choice_of_charge": "A rough first look in r²SCAN tried the charges +3, +1, −1 and −3, and set aside −3, for which it had no lowest form that held its carriers. This one was taken as the lowest of the rest over part of the gap. It needn't be the stable one at a given Fermi level.", "definition": "The highest point of the lowest path that was found on which the guest can travel without end in at least one direction, counted from the defect's lowest form (a form is a relaxed local minimum), at a fixed charge and spin. As for diffusion in equilibrium, the path needn't pass through that form, though a guest that starts there has to get out of it first. The guest may take a host atom's site while that atom stays beside it (within 3.3 Å for the lowest form, unless the path has a lower one, and about 4.7 Å on the way, or 0.3 Å more in the larger cell). It leaves out the energy to form the defect, and any trapping at others.", "method": "Plane-wave PAW DFT in our DFT code, on the host's r²SCAN lattice, with the supercell fixed and all atoms free. Forms were relaxed from many starts and joined by climbing-image elastic bands, in r²SCAN at 420 eV, in 96 sites with one mean-value k-point. The search then went on from its low forms and hops in 288 sites with one mean-value k-point. In all it took 105 relaxations and 85 bands in r²SCAN. r²SCAN's barrier is from single points on the deciding structures, at 520 eV with 2×2×2 k-points. HSE06's adds to each of those the change from r²SCAN to HSE06 in the 96-site cell, where both relaxed the forms and the bands. HSE06 had no search of its own. The barrier has no spin polarisation. Single points at 420 eV, with the searches' k-points, then tested the lowest form and the highest saddle against r²SCAN's triplet and, if that lay under 2.5 eV above, against a start with opposite spins. Warnings about magnetism can come from those. A charged cell has a uniform background, and no correction, which would nearly cancel in a barrier. There is no zero-point, thermal, spin–orbit or added dispersion term.", "known_errors": "Against measured barriers of interstitials, r²SCAN missed 13 in covalent semiconductors, mostly silicon, by 0.11 eV on average (at worst 0.75 too low); 5 of H, Li and He in TiO₂, SnO₂ and In₂O₃ by 0.42 eV on average (at worst 1.15 too low); and 10 loosely measured ones, most in nitrides, by 0.43 eV on average (at worst 1.15 too low). HSE06 did about as well. None was of a halogen or in HfO₂, ZrO₂ or Al₂O₃, and a measured barrier can include trapping or be along a harder direction. The search can miss a lower form or path. A second one, with other random starts and twice the effort, moved 3 of 97 barriers by over 0.1 eV. VASP, on the same structures, came within 0.02 eV of 18 r²SCAN barriers of closed-shell defects in hosts with a gap, on average, and 0.11 at worst.", "migration_barrier_eV": {"r2SCAN": 0.93, "HSE06": 0.95}, "r2SCAN_barrier_is_for_travel": "in all three dimensions", "directions": {"about": "These are r²SCAN's as relaxed, and those by extent count from form A. Directions and planes are in the conventional cell, and stand for their equivalents, which together may span more dimensions than one path does. All but the lowest had a lighter search, and so are upper bounds.", "r2SCAN_barriers_by_extent_of_travel_eV": {"in all three dimensions": 0.93}}, "path": {"about": "Structures and energies here are r²SCAN's as relaxed, before the final single points, and energies count from form A. A letter stands for all of a form's copies by symmetry, and a hop may be taken either way. Up to five of the lowest forms are listed, with those on the path. Other atoms than those named may lie well off their sites.", "forms": {"A": {"r2SCAN_energy_eV": 0.0, "is": "N 0.5 Å from a site of O, with a displaced O atom 1.2 Å from it. Nearest to the guest are 1 O at 1.20 Å and 2 Ge at 1.96 to 1.97 Å."}, "B": {"r2SCAN_energy_eV": 0.55, "is": "N between the sites. Nearest to the guest are 2 O at 1.40 to 1.50 Å and 1 Ge at 1.80 Å."}, "C": {"r2SCAN_energy_eV": 0.73, "is": "N 0.3 Å from a site of O, with a displaced O atom 1.2 Å from it. Nearest to the guest are 1 O at 1.21 Å and 2 Ge at 1.86 to 1.94 Å."}, "D": {"r2SCAN_energy_eV": 0.74, "is": "N 1.0 Å from a site of O. Nearest to the guest are 1 O at 1.30 Å and 1 Ge at 1.82 Å."}, "E": {"r2SCAN_energy_eV": 0.82, "is": "N 0.4 Å from a site of O, with a displaced O atom 1.2 Å from it. Nearest to the guest are 1 O at 1.18 Å and 2 Ge at 1.86 to 1.89 Å."}}, "hops": [{"hop": 1, "between": ["B", "A"], "largest_moves": "N by 1.4 Å", "r2SCAN_energies_along_it_eV": [0.55, 0.73, 0.75, 0.93, 0.21, 0.0], "is_the_highest": true}, {"hop": 2, "between": ["B", "A"], "largest_moves": "N by 1.2 Å", "r2SCAN_energies_along_it_eV": [0.55, 0.64, 0.54, 0.16, 0.0]}], "a_sequence_of_hops_that_repeats": [1, 2], "at_the_highest_saddle": "Nearest to the guest are 1 O at 1.24 Å and 1 Ge at 1.86 Å."}, "r2SCAN_as_relaxed_by_sites_in_the_supercell_eV": {"96": 0.96, "288": 0.93, "96, for the larger cell's form and saddle": 0.96}, "structures": {"about": "The cells are the host's r²SCAN ones. The atoms are those within 4.5 Å of the guest, in Å from it, as r²SCAN relaxed them. The saddle needn't lie beside the lowest form.", "space_group": "P4_2/mnm (136)", "conventional_cell_ang": [[4.41, 0.0, 0.0], [0.0, 4.41, 0.0], [0.0, 0.0, 2.87]], "supercell_ang": [[8.821, 8.821, 8.609], [8.821, -8.821, -8.609], [-8.821, 8.821, -8.609]], "lowest_form": ["N 0.00 0.00 0.00", "O -0.17 0.18 -1.17", "Ge -1.12 1.12 1.14", "Ge 1.37 -1.38 -0.35", "O 2.12 -0.38 1.08", "O 0.38 -2.12 1.08", "O -0.19 0.19 2.51", "O 0.28 2.39 1.02", "O -2.39 -0.28 1.02", "O -1.91 1.91 -0.40", "Ge -1.30 1.30 -2.01", "O 0.37 -2.07 -1.81", "O 2.07 -0.37 -1.81", "Ge 1.17 -1.17 2.50", "O -2.44 -0.24 -1.87", "O 0.24 2.44 -1.88", "O -1.86 -2.46 -0.41", "O 2.46 1.86 -0.41", "O -0.24 0.24 -3.37", "Ge -3.27 -1.15 -0.42", "Ge 1.15 3.27 -0.42", "Ge 1.14 -1.14 -3.26", "Ge -1.05 -3.39 1.04", "Ge 3.39 1.05 1.04", "O -1.93 1.93 2.52", "O 2.61 -2.61 -0.39", "Ge -1.04 -3.37 -1.84", "Ge 3.37 1.04 -1.84", "O -1.89 -2.50 2.46", "O 2.50 1.89 2.46", "Ge -1.03 1.03 3.94", "Ge 1.17 3.25 2.47", "Ge -3.25 -1.17 2.47", "O 4.23 0.19 -0.40", "O -0.19 -4.23 -0.40", "O 2.53 -2.53 2.47", "O 2.03 -0.31 3.91", "O 0.31 -2.03 3.91", "O -1.99 1.99 -3.45"], "highest_saddle": ["N 0.00 0.00 0.00", "O -0.36 -1.06 -0.53", "Ge -1.60 0.95 0.03", "O -0.53 1.60 -1.48", "O -0.63 1.74 1.49", "Ge 1.00 -1.63 1.52", "Ge 1.00 -1.73 -1.60", "O 2.16 -0.21 -1.47", "O 2.21 -0.21 1.41", "O 1.68 2.05 -0.02", "O -2.25 -0.11 1.42", "O -2.31 -0.04 -1.46", "O 0.02 -0.66 2.79", "O 1.72 -2.36 -0.02", "O 0.00 -0.71 -2.91", "Ge 3.04 0.68 -0.04", "O -0.46 -2.82 1.37", "Ge -1.38 0.73 2.85", "Ge -1.37 0.69 -2.90", "Ge 0.83 2.94 1.42", "Ge 0.86 2.93 -1.47", "O -0.40 -3.04 -1.55", "O -2.68 -2.35 -0.05", "O -2.83 2.18 -0.03", "O -0.02 3.77 -0.04", "O 1.68 2.04 2.83", "O 1.69 2.04 -2.90", "Ge -1.35 -3.75 -0.07", "Ge -3.57 -1.51 1.39", "Ge -3.57 -1.49 -1.47", "O 1.74 -2.41 2.92", "Ge 3.05 0.71 2.84", "O 1.77 -2.42 -3.02", "Ge 3.03 0.69 -2.91", "O 3.88 1.54 1.40", "O 3.88 1.54 -1.47", "O 4.39 -0.66 -0.04", "O -4.42 -0.65 -0.03", "O -2.77 2.06 2.84", "O -2.72 2.08 -2.90"]}, "warnings_in_any_run_including_those_set_aside": {"cutoff_below_recommended": "The cutoff of 420 eV is below the recommended 500 eV.", "barrier_in_doubt": "The path is highest at an end point, so it has no barrier, to the accuracy of force_tolerance.", "neb_end_point": "The first end point is at least 0.540 eV higher than another geometry on the same side of the energy maximum, so the barrier from this end point is underestimated.", "lost_moment": "An atom or the cell lost its initial magnetic moment."}, "run_times": ["a first look at one charge, with several r²SCAN relaxations side by side, in our DFT code (97 atoms): 314 s on 16 vCPUs (AMD EPYC).", "a stretch of the search, which is many r²SCAN relaxations and elastic bands, in our DFT code, 4 runs (97 to 289 atoms): 3,458 to 6,418 s each on 16 vCPUs (AMD EPYC).", "r²SCAN single point, in our DFT code, 2 runs (97 atoms): 17 to 19 s each on 16 vCPUs (AMD EPYC).", "r²SCAN single point, at the higher cutoff and on the finer mesh, in our DFT code, 2 runs (289 atoms): 334 to 388 s each on 16 vCPUs (AMD EPYC).", "relaxations in r²SCAN and then in HSE06, in our DFT code (97 atoms): 96 s on 16 vCPUs (AMD EPYC).", "elastic bands in r²SCAN and then in HSE06, with their ends' relaxations, in our DFT code (97 atoms): 515 s on 16 vCPUs (AMD EPYC).", "HSE06 single point, in our DFT code (97 atoms): 66 s on 16 vCPUs (AMD EPYC).", "r²SCAN single points that test a closed shell against spin-polarised states, in our DFT code (289 atoms): 717 s on 16 vCPUs (AMD EPYC).", "r²SCAN and HSE06 single points that test a closed shell against spin-polarised states, in our DFT code, 2 runs (97 atoms): 419 to 461 s each on 16 vCPUs (AMD EPYC)."]}